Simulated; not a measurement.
{"formula": "Mn5SnO12", "space_group": "C2/m", "property": "phonon spectrum", "method": {"name": "harmonic phonons by finite displacements in r²SCAN+U+rVV10", "program": "The DFT code for the forces and phonopy 4.13 for the dynamical matrices, with our own scripts for the force constants, their interpolation and the sums", "known_error": "In our tests of r²SCAN on magnetic insulators, mostly with a U, the highest optical frequency at Γ, without any longitudinal shift, was typically 1% from the measured one and at worst 35% (17 crystals), and the entropy, which lacks the spins' part, up to 22% too low (4). Those tests had phonopy's usual interpolation, and not this one, which hasn't been tested against measurement. It's least sure for the softest sound waves, which it can make too stiff or too soft, and so for the displacements, above all in layers, chains or molecules."}, "notes": ["The force constants are from frozen waves at 6 distinct wavevectors, on a superlattice that is at least 10 Å across.", "The LO–TO splitting is from Born charges and ε∞ found by perturbation theory with PBEsol+U, on the crystal as relaxed in PBEsol+U, with a U of 3.9 eV on Mn, so the longitudinal modes and the highest frequency are less sure than the rest.", "The optical frequencies at Γ are without the shift of the longitudinal modes.", "The sums over the modes are given whether or not the crystal survives to each temperature, and leave out anharmonicity, thermal expansion and the spins' part.", "An instability between the calculated wavevectors could be missed, as could a weak one to a uniform strain.", "The Debye temperature is that of a Debye spectrum with the same mean frequency, and can lie far from the usual one, which rests on the sound waves.", "Wavevectors q are in the reciprocal axes of the conventional cell. After ≡ comes the shortest equivalent one.", "The values leave out spin–orbit coupling.", "The remaining notes are on the crystal's structure and ground state.", "In our tests on oxides, the gap in r²SCAN with a U missed measured ones by 0.5 eV on average, and was about as often too wide as too narrow.", "r²SCAN+U+rVV10 can choose the wrong magnetic order, or give one to a crystal that really has none."], "caution": "Some of these results are doubtful; see the notes after them.", "structure": {"cell": {"a": 5.066, "b": 8.775, "c": 8.939, "beta": 100.89}, "sites": [["Mn", "2a", 0, 0, 0], ["Mn", "4g", 0, 0.3331, 0], ["Mn", "4h", 0, 0.1667, 0.5], ["Sn", "2d", 0, 0.5, 0.5], ["O", "4i", 0.1824, 0, 0.6121], ["O", "4i", 0.3687, 0, 0.1058], ["O", "8j", 0.1319, 0.1666, 0.8955], ["O", "8j", 0.2149, 0.3225, 0.6121]], "relaxed_in": "r²SCAN+U+rVV10 (U = 1.7 eV on Mn)", "starting_structure": "a calculated one from the Alexandria database"}, "values": {"has_imaginary_modes": false, "highest_frequency_cm-1": 675, "optical_frequencies_at_gamma_cm-1": [41, 41, 67, 94, 220, 220, 224, 293, 293, 392, 392, 392, 392, 393, 393, 423, 423, 443, 444, 445, 445, 445, 447, 453, 454, 454, 473, 473, 477, 489, 489, 513, 513, 522, 522, 561, 564, 567, 568, 568, 580, 585, 585, 589, 590, 592, 593, 604, 604, 627, 637], "highest_longitudinal_frequency_at_gamma_cm-1": 672, "frequencies_at_zone_boundary_cm-1": {"q = (0, 0, 1/2)": [28, 28, 31, 31, 48, 56, 94, 220, 220, 224, 293, 293, 392, 392, 392, 392, 393, 393, 423, 423, 443, 444, 444, 445, 447, 449, 451, 452, 454, 473, 473, 477, 489, 489, 513, 513, 522, 522, 562, 563, 568, 568, 572, 575, 585, 585, 590, 592, 592, 604, 604, 617, 627, 644], "q = (1, 0, 0) ≡ (0, 1, 0)": [51, 117, 125, 132, 161, 175, 196, 210, 211, 213, 224, 269, 298, 298, 300, 310, 383, 393, 428, 429, 435, 435, 454, 458, 464, 467, 471, 483, 496, 497, 499, 501, 508, 512, 517, 521, 547, 548, 552, 562, 565, 566, 580, 580, 582, 588, 597, 600, 612, 620, 626, 631, 650, 670], "q = (1/2, 1/2, 0)": [52, 117, 127, 131, 161, 176, 196, 210, 212, 213, 224, 269, 298, 298, 300, 310, 383, 392, 429, 429, 435, 435, 456, 458, 462, 465, 473, 482, 497, 497, 499, 501, 508, 513, 516, 523, 547, 547, 553, 562, 563, 568, 580, 580, 582, 590, 595, 598, 612, 621, 628, 632, 648, 670], "q = (1/2, 1/2, 1/2)": [52, 118, 127, 130, 161, 175, 196, 211, 212, 213, 224, 269, 298, 299, 299, 310, 383, 393, 429, 430, 434, 435, 454, 458, 464, 467, 471, 483, 497, 497, 498, 500, 508, 514, 516, 522, 545, 547, 555, 560, 562, 569, 579, 580, 583, 588, 597, 600, 611, 621, 632, 635, 644, 668], "q = (1, 0, 1/2) ≡ (0, 1, 1/2)": [52, 118, 125, 132, 161, 176, 196, 210, 212, 213, 223, 269, 298, 298, 299, 310, 383, 392, 428, 431, 434, 435, 456, 458, 462, 465, 473, 482, 497, 497, 498, 500, 508, 513, 517, 523, 544, 547, 557, 558, 562, 569, 579, 580, 583, 589, 595, 598, 612, 622, 636, 637, 640, 666]}, "dispersion_cm-1": {"(ζ, 0, 0)": {"ζ = 0": [0, 0, 0, 41, 41, 67, 95, 220, 220, 224, 293, 299, 392, 392, 392, 392, 393, 393, 423, 423, 443, 444, 445, 445, 447, 453, 454, 454, 473, 473, 477, 479, 489, 513, 513, 522, 523, 561, 564, 567, 568, 568, 580, 585, 585, 589, 590, 592, 593, 602, 605, 627, 636, 670], "ζ = 1/2*": [56, 115, 126, 144, 168, 176, 177, 181, 188, 246, 255, 257, 268, 278, 343, 361, 362, 368, 432, 433, 445, 446, 457, 464, 465, 467, 475, 481, 499, 501, 501, 505, 506, 508, 516, 518, 525, 536, 543, 560, 568, 574, 577, 578, 582, 583, 585, 595, 620, 621, 631, 637, 649, 673], "ζ = 1": [51, 117, 125, 132, 161, 175, 196, 210, 211, 213, 224, 269, 298, 298, 300, 310, 383, 393, 428, 429, 435, 435, 454, 458, 464, 467, 471, 483, 496, 497, 499, 501, 508, 512, 517, 521, 547, 548, 552, 562, 565, 566, 580, 580, 582, 588, 597, 600, 612, 620, 626, 631, 650, 670]}, "(0, ζ, 0)": {"ζ = 0": [0, 0, 0, 41, 41, 67, 95, 220, 220, 224, 293, 299, 392, 392, 392, 392, 393, 393, 423, 423, 443, 444, 445, 445, 447, 453, 454, 454, 473, 473, 477, 479, 489, 513, 513, 522, 523, 561, 564, 567, 568, 568, 580, 585, 585, 589, 590, 592, 593, 602, 604, 627, 637, 672], "ζ = 1/2*": [41, 76, 95, 106, 109, 156, 165, 193, 202, 213, 270, 271, 313, 320, 369, 387, 387, 394, 416, 420, 436, 446, 447, 451, 454, 461, 465, 487, 490, 493, 499, 508, 514, 520, 521, 523, 528, 547, 548, 568, 572, 574, 580, 585, 586, 596, 596, 599, 602, 604, 612, 618, 633, 673], "ζ = 1": [51, 117, 125, 132, 161, 175, 196, 210, 211, 213, 224, 269, 298, 298, 300, 310, 383, 393, 428, 429, 435, 435, 454, 458, 464, 467, 471, 483, 496, 497, 499, 501, 508, 512, 517, 521, 547, 548, 552, 562, 565, 566, 580, 580, 582, 588, 597, 600, 612, 620, 626, 631, 650, 670]}, "(0, 0, ζ)": {"ζ = 0": [0, 0, 0, 41, 41, 69, 97, 220, 220, 224, 293, 293, 392, 392, 392, 392, 393, 393, 423, 423, 443, 444, 445, 445, 445, 447, 453, 454, 454, 473, 473, 477, 489, 489, 513, 513, 522, 523, 561, 564, 567, 568, 568, 580, 585, 585, 590, 592, 593, 604, 605, 609, 627, 640], "ζ = 1/4*": [17, 17, 28, 38, 38, 65, 95, 220, 220, 224, 293, 293, 392, 392, 392, 392, 393, 393, 423, 423, 443, 443, 445, 445, 447, 449, 450, 452, 456, 473, 473, 477, 489, 489, 513, 513, 522, 522, 562, 563, 566, 569, 570, 578, 585, 585, 590, 592, 592, 604, 604, 613, 627, 642], "ζ = 1/2": [28, 28, 31, 31, 48, 56, 94, 220, 220, 224, 293, 293, 392, 392, 392, 392, 393, 393, 423, 423, 443, 444, 444, 445, 447, 449, 451, 452, 454, 473, 473, 477, 489, 489, 513, 513, 522, 522, 562, 563, 568, 568, 572, 575, 585, 585, 590, 592, 592, 604, 604, 617, 627, 644]}}, "density_of_states": {"bin_width_cm-1": 40, "percent_of_modes": [0, 3, 3, 4, 5, 4, 4, 3, 3, 5, 5, 12, 14, 8, 16, 8, 3]}, "mean_frequency_cm-1": 431, "mean_frequency_by_element_cm-1": {"Mn": 332, "Sn": 199, "O": 491}, "debye_temperature_of_the_mean_frequency_K": 826, "widest_gap_cm-1": 15, "branch_groups": [{"branches": 18, "range_cm-1": [0, 401], "kinetic_energy_percent": {"Mn": 58, "O": 27, "Sn": 15}}, {"branches": 36, "range_cm-1": [416, 675], "kinetic_energy_percent": {"O": 86, "Mn": 13}}], "zero_point_energy_meV_per_atom": 80.1, "vibrational_free_energy_meV_per_atom": {"50 K": 80, "100 K": 79, "200 K": 73, "298 K": 62, "600 K": -7, "1000 K": -151}, "vibrational_entropy_J_per_K_mol_atoms": {"50 K": 0.8, "100 K": 2.8, "200 K": 8.3, "298 K": 14.2, "600 K": 28.5, "1000 K": 40.4}, "isochoric_heat_capacity_J_per_K_mol_atoms": {"50 K": 1.6, "100 K": 4.6, "200 K": 12.2, "298 K": 17.3, "600 K": 22.6, "1000 K": 24.1}, "isochoric_specific_heat_at_298_K_J_per_g_K": 0.531, "mean_on_site_force_constant_N_per_m": {"Mn": 444, "Sn": 456, "O": 242}, "rms_displacement_along_one_axis_at_298_K_Å": {"Mn": 0.066, "Sn": 0.092, "O": 0.077}, "rms_displacement_along_one_axis_at_0_K_Å": {"Mn": 0.036, "Sn": 0.036, "O": 0.051}, "rms_displacement_by_axis_at_298_K_Å": {"Mn": {"a": 0.053, "b": 0.054, "c": 0.086}, "Sn": {"a": 0.053, "b": 0.053, "c": 0.138}, "O": {"a": 0.07, "b": 0.07, "c": 0.09}}}, "ground_state": {"method": "r²SCAN+U+rVV10", "program": "dft", "energy_above_hull_meV_per_atom": 140, "magnetic_order": "ferromagnetic"}, "notes_on_the_results": {"notes": ["For the interpolation, each force constant, apart from the dipoles' part, which is summed by Ewald's method, is shared among its pair's periodic images, with weights that fall as the seventh power of their distance, and the shares are then adjusted to meet Born and Huang's conditions of rotational invariance and zero stress. That leaves the modes at the superlattice's own wavevectors as they were calculated.", "The zone's boundary is listed only where a wave doubles the cell. The softest mode there has 37% of its kinetic energy on Sn, 34% on Mn and 29% on O, and moves the atoms mostly along b.", "The displacements are rough, since they rest on long waves that slide layers, chains or molecules past one another.", "The forces are those of its calculated ferromagnetic order at 0 K.", "The dispersion's lines are in the reciprocal axes of the conventional cell, and run from Γ up to the wave that doubles the primitive cell. A point with * is interpolated, which is least sure for the lowest branches, and can make a real mode imaginary, or an imaginary one real. At ζ = 0 the longitudinal modes have their shift for that direction."]}, "run_times": {"this_property": ["r²SCAN+U+rVV10 single point, 142 runs (spin-polarised): from 15 s (18 atoms, 128 k-points) to 2.7 min (36 atoms, 64 k-points) on 16 vCPUs, summing to 2.6 h.", "PBEsol+U single point (18 atoms, 48 k-points, spin-polarised): 17 s on 4 vCPUs (Intel Xeon).", "PBEsol+U relaxation, 3 runs (18 atoms, spin-polarised): from 5 s (42 k-points, 2 steps) to 23 s (192 k-points, 2 steps) on 16 vCPUs, summing to 42 s.", "PBEsol+U single point with band energies, 3 runs (18 atoms, 192 k-points, spin-polarised): from 22 s (bands at 17 k-points) to 28 s (bands at 42 k-points) on 16 vCPUs (Intel Xeon), summing to 75 s.", "PBEsol+U DFPT permittivity and Born charges with their ground state (18 atoms, 75 k-points, further k-points of its own for the field's response, spin-polarised): 64 s on 16 vCPUs (Intel Xeon).", "phonopy, phonon spectrum and thermal properties from given force constants (18 atoms): 6 s on 4 vCPUs (AMD EPYC).", "phonopy, phonon spectrum and thermal properties from given force constants (18 atoms): 3.6 min on 1 vCPU (Intel Xeon).", "phonopy, phonon density of states from given force constants (18 atoms): 93 s on 1 vCPU (Intel Xeon).", "phonopy, phonon dispersion from given force constants (18 atoms): 1 s on 1 vCPU (Intel Xeon).", "Together these used 42 vCPU-hours."]}}